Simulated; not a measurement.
{"material": "amorphous La₀.₉B₀.₁O₁.₅ on GaN", "family": "amorphous insulators on GaN and silicon carbide", "design": {"channel": "GaN", "host": "La", "guest": "B", "share": 0.1, "nitrogen": 0}, "what": "one periodic stack of amorphous La₀.₉B₀.₁O₁.₅ and GaN(0001), with two interfaces", "formula": "Ga120La36B4H18N120O69", "method": "Quenched from the melt with the learned potential PET-MAD, and partly relaxed in r²SCAN with the channel's inner planes held. The barriers use this stack's line-up, HSE06 edges for the channel, and dielectric-dependent PBE0 edges for the vibrating glass. The channel is two mirrored halves, whose backs are capped with hydrogen and face each other across a gap.", "check_against_measurements": {"summary": "Barriers for holes were compared with 18 photoemission values from three groups, mostly of simple oxides on GaN. A change of insulator within one group's values was 0.63 eV off, against 1.03 eV for predicting no change, but among the metal oxides alone it was hardly better than predicting no change. Barriers for electrons failed the same check (1.6 eV off, no better than no change), and oxynitrides, the interface's own dipole and the other properties are unchecked.", "properties": {"barrier for holes": {"bar": "missed, with an error in a change of 0.63 eV, where 0.5 was allowed and predicting no change gives 1.03", "least_change_taken_as_resolved": "0.65 eV"}}, "failed": {"barrier for electrons": "an error in a change of 1.63 eV, against a bar of 0.50 and 1.60 for predicting no change"}}, "known_limit": "Against 12 measured cases on GaN and SiC, ten of this method's conduction edges were within about 0.8 eV, as often high as low. MgO's was about 3 eV too low, and that of an oxide of Al and Ti 1.5 eV too high. So a change in the barrier for electrons between insulators was no better than predicting none.", "caveats": ["By our own rule, a cell is partly crystallised if its cations' strongest Bragg peak is over half a perfect crystal's. Glassy ones have 0.15 to 0.4 of it, and some lie between.", "The hybrid's gaps of these glasses can miss those of real films by about 2 eV either way. Silica's is 9.9 eV against a measured 8.9 (Afanas'ev and Stesmans, 2000), and MgO's barriers on GaN are 2.3 eV for holes and 0.1 for electrons, against a measured 1.2 and 2.8 (Supardan and colleagues, 2019)."], "against_photoemission": "This very pair wasn't compared. In the check's La₂O₃ on GaN, the barrier for holes is 0.97 eV below one group's measured value. This design may miss by another amount.", "quench_ps": 13.8, "partly_crystallised": false, "strongest_bragg_peak_of_the_cations": 0.363, "barriers_ev": {"electrons": 1.252, "holes": 0.734}, "r2scan_gap_at_one_k_point_ev": 2.4, "largest_force_left_ev_angstrom": 0.109, "structure_from_learned_potential": {"lattice_angstrom": [[9.567, 5.524, 0.0], [-9.567, 5.524, 0.0], [0.0, 0.0, 47.395]], "sites_fractional": [["Ga", 0.0045, 0.504, 0.5943], ["Ga", 0.1779, 0.8407, 0.5914], ["Ga", 0.9998, 0.9915, 0.594], ["Ga", 0.1704, 0.3377, 0.5903], ["Ga", 0.3398, 0.6728, 0.5927], ["Ga", 0.3336, 0.1658, 0.5815], ["Ga", 0.4964, 0.4983, 0.59], ["Ga", 0.6709, 0.8269, 0.593], ["Ga", 0.5105, 0.9994, 0.5892], ["Ga", 0.6647, 0.3287, 0.5939], ["Ga", 0.8327, 0.6596, 0.5932], ["Ga", 0.8359, 0.1665, 0.5939], ["N", 0.1703, 0.6692, 0.5792], ["N", 0.3432, 0.0037, 0.5761], ["N", 0.1645, 0.1647, 0.5785], ["N", 0.3339, 0.5032, 0.5774], ["N", 0.5075, 0.8318, 0.5775], ["N", 0.5023, 0.3337, 0.5776], ["N", 0.6675, 0.6602, 0.5783], ["N", 0.8365, 0.999, 0.58], ["N", 0.6742, 0.1703, 0.5781], ["N", 0.8333, 0.4938, 0.5795], ["N", 0.002, 0.8283, 0.5791], ["N", 0.0024, 0.3349, 0.5796], ["Ga", 0.1667, 0.6661, 0.5378], ["Ga", 0.3342, 0.9976, 0.5351], ["Ga", 0.163, 0.1659, 0.5361], ["Ga", 0.3334, 0.5013, 0.5366], ["Ga", 0.5011, 0.8322, 0.5369], ["Ga", 0.5037, 0.3361, 0.5359], ["Ga", 0.6677, 0.6669, 0.5372], ["Ga", 0.8331, 1.0, 0.5382], ["Ga", 0.6686, 0.1681, 0.5373], ["Ga", 0.8338, 0.4994, 0.5381], ["Ga", 0.9997, 0.8322, 0.5378], ["Ga", 0.999, 0.3338, 0.5378], ["N", 0.0, 0.5, 0.5237], ["N", 0.1667, 0.8333, 0.5237], ["N", 0.0, 0.0, 0.5237], ["N", 0.1667, 0.3333, 0.5237], ["N", 0.3333, 0.6667, 0.5237], ["N", 0.3333, 0.1667, 0.5237], ["N", 0.5, 0.5, 0.5237], ["N", 0.6667, 0.8333, 0.5237], ["N", 0.5, 0.0, 0.5237], ["N", 0.6667, 0.3333, 0.5237], ["N", 0.8333, 0.6667, 0.5237], ["N", 0.8333, 0.1667, 0.5237], ["Ga", 0.0, 0.5, 0.4824], ["Ga", 0.1667, 0.8333, 0.4824], ["Ga", 0.0, 0.0, 0.4824], ["Ga", 0.1667, 0.3333, 0.4824], ["Ga", 0.3333, 0.6667, 0.4824], ["Ga", 0.3333, 0.1667, 0.4824], ["Ga", 0.5, 0.5, 0.4824], ["Ga", 0.6667, 0.8333, 0.4824], ["Ga", 0.5, 0.0, 0.4824], ["Ga", 0.6667, 0.3333, 0.4824], ["Ga", 0.8333, 0.6667, 0.4824], ["Ga", 0.8333, 0.1667, 0.4824], ["N", 0.1667, 0.6667, 0.4689], ["N", 0.3333, 1.0, 0.4689], ["N", 0.1667, 0.1667, 0.4689], ["N", 0.3333, 0.5, 0.4689], ["N", 0.5, 0.8333, 0.4689], ["N", 0.5, 0.3333, 0.4689], ["N", 0.6667, 0.6667, 0.4689], ["N", 0.8333, 1.0, 0.4689], ["N", 0.6667, 0.1667, 0.4689], ["N", 0.8333, 0.5, 0.4689], ["N", 0.0, 0.8333, 0.4689], ["N", 1.0, 0.3333, 0.4689], ["Ga", 0.1667, 0.6667, 0.4276], ["Ga", 0.3333, 1.0, 0.4276], ["Ga", 0.1667, 0.1667, 0.4276], ["Ga", 0.3333, 0.5, 0.4276], ["Ga", 0.5, 0.8333, 0.4276], ["Ga", 0.5, 0.3333, 0.4276], ["Ga", 0.6667, 0.6667, 0.4276], ["Ga", 0.8333, 1.0, 0.4276], ["Ga", 0.6667, 0.1667, 0.4276], ["Ga", 0.8333, 0.5, 0.4276], ["Ga", 0.0, 0.8333, 0.4276], ["Ga", 1.0, 0.3333, 0.4276], ["N", 0.0, 0.5, 0.4141], ["N", 0.1667, 0.8333, 0.4141], ["N", 0.0, 0.0, 0.4141], ["N", 0.1667, 0.3333, 0.4141], ["N", 0.3333, 0.6667, 0.4141], ["N", 0.3333, 0.1667, 0.4141], ["N", 0.5, 0.5, 0.4141], ["N", 0.6667, 0.8333, 0.4141], ["N", 0.5, 0.0, 0.4141], ["N", 0.6667, 0.3333, 0.4141], ["N", 0.8333, 0.6667, 0.4141], ["N", 0.8333, 0.1667, 0.4141], ["Ga", 0.0, 0.5, 0.3728], ["Ga", 0.1667, 0.8333, 0.3728], ["Ga", 0.0, 0.0, 0.3728], ["Ga", 0.1667, 0.3333, 0.3728], ["Ga", 0.3333, 0.6667, 0.3728], ["Ga", 0.3333, 0.1667, 0.3728], ["Ga", 0.5, 0.5, 0.3728], ["Ga", 0.6667, 0.8333, 0.3728], ["Ga", 0.5, 0.0, 0.3728], ["Ga", 0.6667, 0.3333, 0.3728], ["Ga", 0.8333, 0.6667, 0.3728], ["Ga", 0.8333, 0.1667, 0.3728], ["N", 0.1667, 0.6667, 0.3593], ["N", 0.3333, 1.0, 0.3593], ["N", 0.1667, 0.1667, 0.3593], ["N", 0.3333, 0.5, 0.3593], ["N", 0.5, 0.8333, 0.3593], ["N", 0.5, 0.3333, 0.3593], ["N", 0.6667, 0.6667, 0.3593], ["N", 0.8333, 1.0, 0.3593], ["N", 0.6667, 0.1667, 0.3593], ["N", 0.8333, 0.5, 0.3593], ["N", 0.0, 0.8333, 0.3593], ["N", 1.0, 0.3333, 0.3593], ["H", 0.3333, 1.0, 0.3378], ["H", 0.1667, 0.1667, 0.3378], ["H", 0.3333, 0.5, 0.3378], ["H", 0.5, 0.8333, 0.3378], ["H", 0.6667, 0.6667, 0.3378], ["H", 0.6667, 0.1667, 0.3378], ["H", 0.8333, 0.5, 0.3378], ["H", 0.0, 0.8333, 0.3378], ["H", 1.0, 0.3333, 0.3378], ["Ga", 0.9977, 0.4993, 0.9996], ["Ga", 0.1596, 0.8225, 0.0023], ["Ga", 0.0054, 0.9982, 0.9991], ["Ga", 0.1696, 0.3305, 0.9981], ["Ga", 0.331, 0.6621, 0.999], ["Ga", 0.3319, 0.1622, 0.9997], ["Ga", 0.5043, 0.5075, 0.0005], ["Ga", 0.6774, 0.8404, 0.9985], ["Ga", 0.4979, 0.9974, 0.9981], ["Ga", 0.662, 0.3364, 0.9979], ["Ga", 0.8328, 0.6698, 0.0139], ["Ga", 0.8342, 0.1719, 0.9989], ["N", 0.1655, 0.66, 0.0144], ["N", 0.3302, 0.9934, 0.0129], ["N", 0.1679, 0.1653, 0.0133], ["N", 0.3332, 0.4983, 0.0133], ["N", 0.5026, 0.832, 0.0116], ["N", 0.4979, 0.3343, 0.013], ["N", 0.667, 0.673, 0.0156], ["N", 0.8408, 0.007, 0.0128], ["N", 0.664, 0.169, 0.0119], ["N", 0.8305, 0.4989, 0.0141], ["N", 0.0013, 0.836, 0.0165], ["N", 0.0029, 0.3352, 0.0126], ["Ga", 0.167, 0.6652, 0.0551], ["Ga", 0.3341, 1.0, 0.0544], ["Ga", 0.1672, 0.1673, 0.0543], ["Ga", 0.3322, 0.4993, 0.0543], ["Ga", 0.5001, 0.8332, 0.0537], ["Ga", 0.4997, 0.3332, 0.0543], ["Ga", 0.6622, 0.6675, 0.0568], ["Ga", 0.8347, 0.0013, 0.0541], ["Ga", 0.6662, 0.1664, 0.0538], ["Ga", 0.833, 0.4952, 0.0561], ["Ga", 0.0042, 0.8382, 0.0572], ["Ga", 0.001, 0.333, 0.0541], ["N", 0.0, 0.5, 0.0683], ["N", 0.1667, 0.8333, 0.0683], ["N", 0.0, 0.0, 0.0683], ["N", 0.1667, 0.3333, 0.0683], ["N", 0.3333, 0.6667, 0.0683], ["N", 0.3333, 0.1667, 0.0683], ["N", 0.5, 0.5, 0.0683], ["N", 0.6667, 0.8333, 0.0683], ["N", 0.5, 0.0, 0.0683], ["N", 0.6667, 0.3333, 0.0683], ["N", 0.8333, 0.6667, 0.0683], ["N", 0.8333, 0.1667, 0.0683], ["Ga", 0.0, 0.5, 0.1096], ["Ga", 0.1667, 0.8333, 0.1096], ["Ga", 0.0, 0.0, 0.1096], ["Ga", 0.1667, 0.3333, 0.1096], ["Ga", 0.3333, 0.6667, 0.1096], ["Ga", 0.3333, 0.1667, 0.1096], ["Ga", 0.5, 0.5, 0.1096], ["Ga", 0.6667, 0.8333, 0.1096], ["Ga", 0.5, 0.0, 0.1096], ["Ga", 0.6667, 0.3333, 0.1096], ["Ga", 0.8333, 0.6667, 0.1096], ["Ga", 0.8333, 0.1667, 0.1096], ["N", 0.1667, 0.6667, 0.1231], ["N", 0.3333, 1.0, 0.1231], ["N", 0.1667, 0.1667, 0.1231], ["N", 0.3333, 0.5, 0.1231], ["N", 0.5, 0.8333, 0.1231], ["N", 0.5, 0.3333, 0.1231], ["N", 0.6667, 0.6667, 0.1231], ["N", 0.8333, 1.0, 0.1231], ["N", 0.6667, 0.1667, 0.1231], ["N", 0.8333, 0.5, 0.1231], ["N", 0.0, 0.8333, 0.1231], ["N", 1.0, 0.3333, 0.1231], ["Ga", 0.1667, 0.6667, 0.1644], ["Ga", 0.3333, 1.0, 0.1644], ["Ga", 0.1667, 0.1667, 0.1644], ["Ga", 0.3333, 0.5, 0.1644], ["Ga", 0.5, 0.8333, 0.1644], ["Ga", 0.5, 0.3333, 0.1644], ["Ga", 0.6667, 0.6667, 0.1644], ["Ga", 0.8333, 1.0, 0.1644], ["Ga", 0.6667, 0.1667, 0.1644], ["Ga", 0.8333, 0.5, 0.1644], ["Ga", 0.0, 0.8333, 0.1644], ["Ga", 1.0, 0.3333, 0.1644], ["N", 0.0, 0.5, 0.1779], ["N", 0.1667, 0.8333, 0.1779], ["N", 0.0, 0.0, 0.1779], ["N", 0.1667, 0.3333, 0.1779], ["N", 0.3333, 0.6667, 0.1779], ["N", 0.3333, 0.1667, 0.1779], ["N", 0.5, 0.5, 0.1779], ["N", 0.6667, 0.8333, 0.1779], ["N", 0.5, 0.0, 0.1779], ["N", 0.6667, 0.3333, 0.1779], ["N", 0.8333, 0.6667, 0.1779], ["N", 0.8333, 0.1667, 0.1779], ["Ga", 0.0, 0.5, 0.2192], ["Ga", 0.1667, 0.8333, 0.2192], ["Ga", 0.0, 0.0, 0.2192], ["Ga", 0.1667, 0.3333, 0.2192], ["Ga", 0.3333, 0.6667, 0.2192], ["Ga", 0.3333, 0.1667, 0.2192], ["Ga", 0.5, 0.5, 0.2192], ["Ga", 0.6667, 0.8333, 0.2192], ["Ga", 0.5, 0.0, 0.2192], ["Ga", 0.6667, 0.3333, 0.2192], ["Ga", 0.8333, 0.6667, 0.2192], ["Ga", 0.8333, 0.1667, 0.2192], ["N", 0.1667, 0.6667, 0.2327], ["N", 0.3333, 1.0, 0.2327], ["N", 0.1667, 0.1667, 0.2327], ["N", 0.3333, 0.5, 0.2327], ["N", 0.5, 0.8333, 0.2327], ["N", 0.5, 0.3333, 0.2327], ["N", 0.6667, 0.6667, 0.2327], ["N", 0.8333, 1.0, 0.2327], ["N", 0.6667, 0.1667, 0.2327], ["N", 0.8333, 0.5, 0.2327], ["N", 0.0, 0.8333, 0.2327], ["N", 1.0, 0.3333, 0.2327], ["H", 0.3333, 1.0, 0.2542], ["H", 0.1667, 0.1667, 0.2542], ["H", 0.3333, 0.5, 0.2542], ["H", 0.5, 0.8333, 0.2542], ["H", 0.6667, 0.6667, 0.2542], ["H", 0.6667, 0.1667, 0.2542], ["H", 0.8333, 0.5, 0.2542], ["H", 0.0, 0.8333, 0.2542], ["H", 1.0, 0.3333, 0.2542], ["O", 0.7448, 0.742, 0.87], ["O", 0.1767, 0.3236, 0.959], ["La", 0.301, 0.8727, 0.7179], ["O", 0.159, 0.0088, 0.8872], ["La", 0.9487, 0.9252, 0.7205], ["O", 0.0252, 0.977, 0.9609], ["O", 0.1409, 0.5544, 0.8233], ["O", 0.4667, 0.6509, 0.6841], ["O", 0.0096, 0.3486, 0.6857], ["O", 0.1174, 0.5595, 0.8878], ["O", 0.0608, 0.2722, 0.9001], ["La", 0.3295, 0.2371, 0.7101], ["O", 0.9334, 0.1228, 0.8501], ["O", 0.4304, 0.0289, 0.7921], ["La", 0.1541, 0.1886, 0.8626], ["La", 0.517, 0.8045, 0.9352], ["O", 0.1519, 0.1261, 0.812], ["La", 0.3059, 0.6976, 0.8626], ["O", 0.6938, 0.4219, 0.7794], ["La", 0.0887, 0.3438, 0.7357], ["O", 0.5199, 0.8645, 0.7389], ["O", 0.8595, 0.518, 0.8509], ["La", 0.5111, 0.8638, 0.7891], ["O", 0.1547, 0.9603, 0.6942], ["O", 0.4402, 0.2197, 0.8387], ["O", 0.3132, 0.2553, 0.6581], ["La", 0.2153, 0.5542, 0.6651], ["O", 0.2328, 0.608, 0.7352], ["O", 0.9973, 0.513, 0.7512], ["La", 0.2044, 0.9371, 0.9357], ["O", 0.9215, 0.0961, 0.7496], ["B", 0.1347, 0.623, 0.7505], ["La", 0.6207, 0.4162, 0.8655], ["La", 0.9223, 0.1262, 0.7989], ["O", 0.1669, 0.7476, 0.7638], ["O", 0.338, 0.1511, 0.9609], ["La", 0.8252, 0.3431, 0.6597], ["La", 0.4918, 0.6235, 0.7334], ["O", 0.8353, 0.1892, 0.9599], ["La", 0.9878, 0.7568, 0.866], ["O", 0.2408, 0.4195, 0.8371], ["La", 0.6467, 0.1805, 0.9317], ["O", 0.9557, 0.7559, 0.8106], ["O", 0.72, 0.2829, 0.7179], ["La", 0.3699, 0.3777, 0.7997], ["O", 0.3145, 0.649, 0.96], ["O", 0.5957, 0.5537, 0.9015], ["O", 0.4528, 0.4514, 0.6286], ["B", 0.6232, 0.6695, 0.8859], ["O", 0.6713, 0.7922, 0.6311], ["O", 0.4955, 0.9914, 0.9587], ["O", 0.3315, 0.0872, 0.7433], ["La", 0.197, 0.9434, 0.7995], ["La", 0.707, 0.9479, 0.8635], ["La", 0.563, 0.2083, 0.7562], ["O", 0.7535, 0.7155, 0.7493], ["O", 0.5692, 0.4615, 0.7084], ["La", 0.1236, 0.4784, 0.9347], ["O", 0.9605, 0.4922, 0.961], ["O", 0.7104, 0.0135, 0.9104], ["O", 0.5271, 0.7168, 0.8856], ["La", 0.852, 0.6238, 0.9496], ["O", 0.8486, 0.1814, 0.6333], ["O", 0.7137, 0.8604, 0.9604], ["La", 0.7168, 0.6915, 0.8005], ["O", 0.0953, 0.7701, 0.9662], ["La", 0.7192, 0.0654, 0.7244], ["O", 0.855, 0.6968, 0.6929], ["La", 0.7847, 0.5347, 0.7293], ["O", 0.6287, 0.3024, 0.6325], ["O", 0.0139, 0.9827, 0.6321], ["O", 0.182, 0.7221, 0.6826], ["La", 0.9426, 0.3532, 0.8651], ["B", 0.3249, 0.3505, 0.6386], ["La", 0.6438, 0.5996, 0.662], ["O", 0.5158, 0.9395, 0.8413], ["O", 0.5406, 0.5459, 0.963], ["La", 0.4116, 0.0924, 0.65], ["O", 0.8221, 0.6359, 0.6317], ["La", 0.4195, 0.3579, 0.9375], ["O", 0.4865, 0.2396, 0.9041], ["La", 0.3892, 0.04, 0.8727], ["O", 0.7251, 0.9036, 0.8107], ["O", 0.6622, 0.3663, 0.9589], ["La", 0.6261, 0.1803, 0.8215], ["La", 0.0374, 0.7852, 0.657], ["O", 0.6928, 0.2194, 0.8697], ["O", 0.1062, 0.1792, 0.7071], ["O", 0.3587, 0.8603, 0.902], ["La", 0.0101, 0.1422, 0.661], ["O", 0.1416, 0.3831, 0.791], ["O", 0.2121, 0.8465, 0.8439], ["La", 0.559, 0.8677, 0.6589], ["O", 0.4842, 0.6314, 0.7837], ["O", 0.805, 0.9681, 0.6914], ["B", 0.1706, 0.4517, 0.8164], ["O", 0.4927, 0.0197, 0.6878], ["O", 0.2282, 0.9022, 0.6278], ["La", 0.9361, 0.5323, 0.8009], ["O", 0.3593, 0.6896, 0.6306], ["O", 0.3187, 0.3839, 0.7446], ["O", 0.5268, 0.0041, 0.6274], ["O", 0.5603, 0.5069, 0.828], ["O", 0.6892, 0.105, 0.7752], ["O", 0.201, 0.3455, 0.63], ["La", 0.9257, 0.0791, 0.9353], ["O", 0.8696, 0.2999, 0.8172], ["O", 0.0129, 0.5119, 0.6336], ["O", 0.9708, 0.7258, 0.9133]]}, "structure_after_r2scan": {"lattice_angstrom": [[9.567, 5.524, 0.0], [-9.567, 5.524, 0.0], [0.0, 0.0, 47.395]], "sites_fractional": [["Ga", 0.0032, 0.5053, 0.5935], ["Ga", 0.1747, 0.8417, 0.5919], ["Ga", 0.9965, 0.9931, 0.5943], ["Ga", 0.1676, 0.3385, 0.5903], ["Ga", 0.3372, 0.6735, 0.5925], ["Ga", 0.3313, 0.1647, 0.5822], ["Ga", 0.4929, 0.4976, 0.59], ["Ga", 0.6679, 0.8274, 0.5935], ["Ga", 0.5074, 0.9998, 0.5896], ["Ga", 0.6607, 0.3286, 0.5934], ["Ga", 0.8287, 0.6579, 0.594], ["Ga", 0.8326, 0.1685, 0.5938], ["N", 0.1686, 0.6715, 0.5788], ["N", 0.3407, 0.0028, 0.576], ["N", 0.1628, 0.1654, 0.5786], ["N", 0.3315, 0.5037, 0.5773], ["N", 0.5058, 0.8329, 0.5776], ["N", 0.4991, 0.3338, 0.5772], ["N", 0.6647, 0.6602, 0.5786], ["N", 0.8333, 0.0, 0.58], ["N", 0.6707, 0.1702, 0.5779], ["N", 0.8307, 0.494, 0.5793], ["N", 0.9979, 0.8286, 0.5795], ["N", 0.0005, 0.3356, 0.5792], ["Ga", 0.1667, 0.6668, 0.5378], ["Ga", 0.3342, 0.9977, 0.5354], ["Ga", 0.1629, 0.166, 0.5365], ["Ga", 0.3332, 0.5014, 0.5367], ["Ga", 0.5011, 0.8325, 0.5371], ["Ga", 0.5031, 0.3358, 0.536], ["Ga", 0.6675, 0.6669, 0.5376], ["Ga", 0.8326, 0.0001, 0.5385], ["Ga", 0.6681, 0.1679, 0.5373], ["Ga", 0.8334, 0.4995, 0.5382], ["Ga", 0.999, 0.832, 0.5382], ["Ga", 0.9988, 0.3338, 0.5378], ["N", 0.0, 0.5, 0.5237], ["N", 0.1667, 0.8333, 0.5237], ["N", 0.0, 0.0, 0.5237], ["N", 0.1667, 0.3333, 0.5237], ["N", 0.3333, 0.6667, 0.5237], ["N", 0.3333, 0.1667, 0.5237], ["N", 0.5, 0.5, 0.5237], ["N", 0.6667, 0.8333, 0.5237], ["N", 0.5, 0.0, 0.5237], ["N", 0.6667, 0.3333, 0.5237], ["N", 0.8333, 0.6667, 0.5237], ["N", 0.8333, 0.1667, 0.5237], ["Ga", 0.0, 0.5, 0.4824], ["Ga", 0.1667, 0.8333, 0.4824], ["Ga", 0.0, 0.0, 0.4824], ["Ga", 0.1667, 0.3333, 0.4824], ["Ga", 0.3333, 0.6667, 0.4824], ["Ga", 0.3333, 0.1667, 0.4824], ["Ga", 0.5, 0.5, 0.4824], ["Ga", 0.6667, 0.8333, 0.4824], ["Ga", 0.5, 0.0, 0.4824], ["Ga", 0.6667, 0.3333, 0.4824], ["Ga", 0.8333, 0.6667, 0.4824], ["Ga", 0.8333, 0.1667, 0.4824], ["N", 0.1667, 0.6667, 0.4689], ["N", 0.3333, 1.0, 0.4689], ["N", 0.1667, 0.1667, 0.4689], ["N", 0.3333, 0.5, 0.4689], ["N", 0.5, 0.8333, 0.4689], ["N", 0.5, 0.3333, 0.4689], ["N", 0.6667, 0.6667, 0.4689], ["N", 0.8333, 1.0, 0.4689], ["N", 0.6667, 0.1667, 0.4689], ["N", 0.8333, 0.5, 0.4689], ["N", 0.0, 0.8333, 0.4689], ["N", 1.0, 0.3333, 0.4689], ["Ga", 0.1667, 0.6667, 0.4276], ["Ga", 0.3333, 1.0, 0.4276], ["Ga", 0.1667, 0.1667, 0.4276], ["Ga", 0.3333, 0.5, 0.4276], ["Ga", 0.5, 0.8333, 0.4276], ["Ga", 0.5, 0.3333, 0.4276], ["Ga", 0.6667, 0.6667, 0.4276], ["Ga", 0.8333, 1.0, 0.4276], ["Ga", 0.6667, 0.1667, 0.4276], ["Ga", 0.8333, 0.5, 0.4276], ["Ga", 0.0, 0.8333, 0.4276], ["Ga", 1.0, 0.3333, 0.4276], ["N", 0.0, 0.5, 0.4141], ["N", 0.1667, 0.8333, 0.4141], ["N", 0.0, 0.0, 0.4141], ["N", 0.1667, 0.3333, 0.4141], ["N", 0.3333, 0.6667, 0.4141], ["N", 0.3333, 0.1667, 0.4141], ["N", 0.5, 0.5, 0.4141], ["N", 0.6667, 0.8333, 0.4141], ["N", 0.5, 0.0, 0.4141], ["N", 0.6667, 0.3333, 0.4141], ["N", 0.8333, 0.6667, 0.4141], ["N", 0.8333, 0.1667, 0.4141], ["Ga", 0.0, 0.5, 0.3728], ["Ga", 0.1667, 0.8333, 0.3728], ["Ga", 0.0, 0.0, 0.3728], ["Ga", 0.1667, 0.3333, 0.3728], ["Ga", 0.3333, 0.6667, 0.3728], ["Ga", 0.3333, 0.1667, 0.3728], ["Ga", 0.5, 0.5, 0.3728], ["Ga", 0.6667, 0.8333, 0.3728], ["Ga", 0.5, 0.0, 0.3728], ["Ga", 0.6667, 0.3333, 0.3728], ["Ga", 0.8333, 0.6667, 0.3728], ["Ga", 0.8333, 0.1667, 0.3728], ["N", 0.1667, 0.6667, 0.3593], ["N", 0.3333, 1.0, 0.3593], ["N", 0.1667, 0.1667, 0.3593], ["N", 0.3333, 0.5, 0.3593], ["N", 0.5, 0.8333, 0.3593], ["N", 0.5, 0.3333, 0.3593], ["N", 0.6667, 0.6667, 0.3593], ["N", 0.8333, 1.0, 0.3593], ["N", 0.6667, 0.1667, 0.3593], ["N", 0.8333, 0.5, 0.3593], ["N", 0.0, 0.8333, 0.3593], ["N", 1.0, 0.3333, 0.3593], ["H", 0.3333, 1.0, 0.3378], ["H", 0.1667, 0.1667, 0.3378], ["H", 0.3333, 0.5, 0.3378], ["H", 0.5, 0.8333, 0.3378], ["H", 0.6667, 0.6667, 0.3378], ["H", 0.6667, 0.1667, 0.3378], ["H", 0.8333, 0.5, 0.3378], ["H", 0.0, 0.8333, 0.3378], ["H", 1.0, 0.3333, 0.3378], ["Ga", 0.9964, 0.5006, 0.9998], ["Ga", 0.159, 0.8235, 0.0017], ["Ga", 0.0018, 0.9995, 0.9994], ["Ga", 0.1709, 0.331, 0.9986], ["Ga", 0.3278, 0.6597, 0.9991], ["Ga", 0.3298, 0.1604, 0.9997], ["Ga", 0.5075, 0.5083, 0.0005], ["Ga", 0.6725, 0.8401, 0.9982], ["Ga", 0.4962, 0.9971, 0.9985], ["Ga", 0.6606, 0.3341, 0.9977], ["Ga", 0.8333, 0.6713, 0.0143], ["Ga", 0.8338, 0.173, 0.9977], ["N", 0.1642, 0.6609, 0.0145], ["N", 0.329, 0.9932, 0.0134], ["N", 0.1663, 0.1647, 0.0137], ["N", 0.3357, 0.4988, 0.0134], ["N", 0.4988, 0.8306, 0.012], ["N", 0.4969, 0.3329, 0.0131], ["N", 0.6678, 0.6752, 0.0157], ["N", 0.8368, 0.0069, 0.0126], ["N", 0.6641, 0.1685, 0.012], ["N", 0.8282, 0.4988, 0.0144], ["N", 0.0014, 0.8376, 0.0165], ["N", 0.003, 0.3357, 0.0124], ["Ga", 0.167, 0.6656, 0.0549], ["Ga", 0.3338, 0.9998, 0.0544], ["Ga", 0.1671, 0.1672, 0.0543], ["Ga", 0.3326, 0.4994, 0.0542], ["Ga", 0.4994, 0.8329, 0.0535], ["Ga", 0.4994, 0.3328, 0.0541], ["Ga", 0.6619, 0.6678, 0.0566], ["Ga", 0.834, 0.0014, 0.0537], ["Ga", 0.6664, 0.1664, 0.0536], ["Ga", 0.8326, 0.4949, 0.056], ["Ga", 0.0046, 0.8387, 0.057], ["Ga", 0.0008, 0.3327, 0.0537], ["N", 0.0, 0.5, 0.0683], ["N", 0.1667, 0.8333, 0.0683], ["N", 0.0, 0.0, 0.0683], ["N", 0.1667, 0.3333, 0.0683], ["N", 0.3333, 0.6667, 0.0683], ["N", 0.3333, 0.1667, 0.0683], ["N", 0.5, 0.5, 0.0683], ["N", 0.6667, 0.8333, 0.0683], ["N", 0.5, 0.0, 0.0683], ["N", 0.6667, 0.3333, 0.0683], ["N", 0.8333, 0.6667, 0.0683], ["N", 0.8333, 0.1667, 0.0683], ["Ga", 0.0, 0.5, 0.1096], ["Ga", 0.1667, 0.8333, 0.1096], ["Ga", 0.0, 0.0, 0.1096], ["Ga", 0.1667, 0.3333, 0.1096], ["Ga", 0.3333, 0.6667, 0.1096], ["Ga", 0.3333, 0.1667, 0.1096], ["Ga", 0.5, 0.5, 0.1096], ["Ga", 0.6667, 0.8333, 0.1096], ["Ga", 0.5, 0.0, 0.1096], ["Ga", 0.6667, 0.3333, 0.1096], ["Ga", 0.8333, 0.6667, 0.1096], ["Ga", 0.8333, 0.1667, 0.1096], ["N", 0.1667, 0.6667, 0.1231], ["N", 0.3333, 1.0, 0.1231], ["N", 0.1667, 0.1667, 0.1231], ["N", 0.3333, 0.5, 0.1231], ["N", 0.5, 0.8333, 0.1231], ["N", 0.5, 0.3333, 0.1231], ["N", 0.6667, 0.6667, 0.1231], ["N", 0.8333, 1.0, 0.1231], ["N", 0.6667, 0.1667, 0.1231], ["N", 0.8333, 0.5, 0.1231], ["N", 0.0, 0.8333, 0.1231], ["N", 1.0, 0.3333, 0.1231], ["Ga", 0.1667, 0.6667, 0.1644], ["Ga", 0.3333, 1.0, 0.1644], ["Ga", 0.1667, 0.1667, 0.1644], ["Ga", 0.3333, 0.5, 0.1644], ["Ga", 0.5, 0.8333, 0.1644], ["Ga", 0.5, 0.3333, 0.1644], ["Ga", 0.6667, 0.6667, 0.1644], ["Ga", 0.8333, 1.0, 0.1644], ["Ga", 0.6667, 0.1667, 0.1644], ["Ga", 0.8333, 0.5, 0.1644], ["Ga", 0.0, 0.8333, 0.1644], ["Ga", 1.0, 0.3333, 0.1644], ["N", 0.0, 0.5, 0.1779], ["N", 0.1667, 0.8333, 0.1779], ["N", 0.0, 0.0, 0.1779], ["N", 0.1667, 0.3333, 0.1779], ["N", 0.3333, 0.6667, 0.1779], ["N", 0.3333, 0.1667, 0.1779], ["N", 0.5, 0.5, 0.1779], ["N", 0.6667, 0.8333, 0.1779], ["N", 0.5, 0.0, 0.1779], ["N", 0.6667, 0.3333, 0.1779], ["N", 0.8333, 0.6667, 0.1779], ["N", 0.8333, 0.1667, 0.1779], ["Ga", 0.0, 0.5, 0.2192], ["Ga", 0.1667, 0.8333, 0.2192], ["Ga", 0.0, 0.0, 0.2192], ["Ga", 0.1667, 0.3333, 0.2192], ["Ga", 0.3333, 0.6667, 0.2192], ["Ga", 0.3333, 0.1667, 0.2192], ["Ga", 0.5, 0.5, 0.2192], ["Ga", 0.6667, 0.8333, 0.2192], ["Ga", 0.5, 0.0, 0.2192], ["Ga", 0.6667, 0.3333, 0.2192], ["Ga", 0.8333, 0.6667, 0.2192], ["Ga", 0.8333, 0.1667, 0.2192], ["N", 0.1667, 0.6667, 0.2327], ["N", 0.3333, 1.0, 0.2327], ["N", 0.1667, 0.1667, 0.2327], ["N", 0.3333, 0.5, 0.2327], ["N", 0.5, 0.8333, 0.2327], ["N", 0.5, 0.3333, 0.2327], ["N", 0.6667, 0.6667, 0.2327], ["N", 0.8333, 1.0, 0.2327], ["N", 0.6667, 0.1667, 0.2327], ["N", 0.8333, 0.5, 0.2327], ["N", 0.0, 0.8333, 0.2327], ["N", 1.0, 0.3333, 0.2327], ["H", 0.3333, 1.0, 0.2542], ["H", 0.1667, 0.1667, 0.2542], ["H", 0.3333, 0.5, 0.2542], ["H", 0.5, 0.8333, 0.2542], ["H", 0.6667, 0.6667, 0.2542], ["H", 0.6667, 0.1667, 0.2542], ["H", 0.8333, 0.5, 0.2542], ["H", 0.0, 0.8333, 0.2542], ["H", 1.0, 0.3333, 0.2542], ["O", 0.6989, 0.7281, 0.8715], ["O", 0.1862, 0.3255, 0.9599], ["La", 0.2821, 0.8762, 0.7185], ["O", 0.123, 0.0099, 0.8877], ["La", 0.9198, 0.9278, 0.7208], ["O", 0.0074, 0.9742, 0.9614], ["O", 0.1155, 0.5618, 0.8236], ["O", 0.4521, 0.6526, 0.6835], ["O", 0.995, 0.3599, 0.6854], ["O", 0.0907, 0.5488, 0.8905], ["O", 0.0319, 0.2612, 0.9014], ["La", 0.3067, 0.2373, 0.7112], ["O", 0.9027, 0.1235, 0.8504], ["O", 0.4025, 0.0336, 0.794], ["La", 0.126, 0.1929, 0.8632], ["La", 0.4908, 0.8028, 0.9349], ["O", 0.123, 0.1285, 0.8112], ["La", 0.269, 0.6998, 0.8638], ["O", 0.6741, 0.439, 0.7788], ["La", 0.0641, 0.348, 0.7357], ["O", 0.494, 0.8662, 0.7389], ["O", 0.8307, 0.5213, 0.852], ["La", 0.4786, 0.8635, 0.7891], ["O", 0.1274, 0.9604, 0.6958], ["O", 0.4132, 0.2258, 0.8392], ["O", 0.3044, 0.2608, 0.6593], ["La", 0.2062, 0.5621, 0.6649], ["O", 0.2105, 0.6112, 0.7349], ["O", 0.9767, 0.5218, 0.7515], ["La", 0.1819, 0.9381, 0.9348], ["O", 0.897, 0.1007, 0.7496], ["B", 0.1152, 0.6284, 0.7508], ["La", 0.5895, 0.4206, 0.8649], ["La", 0.8945, 0.1296, 0.799], ["O", 0.1531, 0.7534, 0.7646], ["O", 0.3297, 0.145, 0.9613], ["La", 0.8217, 0.363, 0.6582], ["La", 0.4683, 0.6257, 0.7334], ["O", 0.8366, 0.1901, 0.9588], ["La", 0.9501, 0.7615, 0.866], ["O", 0.2071, 0.4204, 0.8377], ["La", 0.6229, 0.1731, 0.9298], ["O", 0.9273, 0.7584, 0.8101], ["O", 0.7001, 0.2898, 0.7208], ["La", 0.3372, 0.3793, 0.7995], ["O", 0.3033, 0.6366, 0.9606], ["O", 0.5223, 0.534, 0.8986], ["O", 0.4437, 0.4473, 0.6282], ["B", 0.5694, 0.6589, 0.8848], ["O", 0.6622, 0.7934, 0.6314], ["O", 0.4887, 0.9895, 0.9596], ["O", 0.3115, 0.0879, 0.7439], ["La", 0.1665, 0.9454, 0.7995], ["La", 0.6739, 0.9434, 0.8627], ["La", 0.5404, 0.2166, 0.7586], ["O", 0.7302, 0.7242, 0.7483], ["O", 0.5481, 0.4628, 0.7081], ["La", 0.1018, 0.4544, 0.9355], ["O", 0.9545, 0.492, 0.9621], ["O", 0.6822, 0.0039, 0.9103], ["O", 0.485, 0.719, 0.8846], ["La", 0.8389, 0.6181, 0.9511], ["O", 0.8405, 0.1922, 0.6327], ["O", 0.6922, 0.8559, 0.96], ["La", 0.6877, 0.6923, 0.7994], ["O", 0.0903, 0.7719, 0.9661], ["La", 0.692, 0.071, 0.7249], ["O", 0.835, 0.6974, 0.6923], ["La", 0.7633, 0.5378, 0.7296], ["O", 0.6192, 0.3037, 0.6317], ["O", 0.0011, 0.9891, 0.6325], ["O", 0.1753, 0.734, 0.6811], ["La", 0.9142, 0.3533, 0.8658], ["B", 0.3152, 0.3514, 0.639], ["La", 0.6279, 0.5971, 0.6627], ["O", 0.4806, 0.9345, 0.8418], ["O", 0.5598, 0.5436, 0.9635], ["La", 0.4061, 0.0984, 0.6504], ["O", 0.8128, 0.63, 0.6323], ["La", 0.4079, 0.3574, 0.9387], ["O", 0.4609, 0.2375, 0.9042], ["La", 0.3548, 0.042, 0.8721], ["O", 0.6949, 0.9044, 0.8109], ["O", 0.6587, 0.3564, 0.9588], ["La", 0.5977, 0.1772, 0.8232], ["La", 0.0254, 0.7972, 0.6577], ["O", 0.6667, 0.2147, 0.8713], ["O", 0.0858, 0.1867, 0.7071], ["O", 0.3329, 0.8718, 0.9035], ["La", 0.9935, 0.1491, 0.6613], ["O", 0.1114, 0.3883, 0.7913], ["O", 0.1754, 0.846, 0.8452], ["La", 0.5515, 0.8716, 0.6596], ["O", 0.4567, 0.6347, 0.783], ["O", 0.784, 0.9782, 0.6906], ["B", 0.1416, 0.4564, 0.8168], ["O", 0.4793, 0.0243, 0.6884], ["O", 0.2179, 0.9144, 0.6275], ["La", 0.9112, 0.5371, 0.8012], ["O", 0.3513, 0.6919, 0.6302], ["O", 0.2949, 0.385, 0.7454], ["O", 0.518, 0.006, 0.6277], ["O", 0.5298, 0.5094, 0.8271], ["O", 0.6606, 0.1056, 0.7758], ["O", 0.1923, 0.3471, 0.63], ["La", 0.8935, 0.0543, 0.9334], ["O", 0.84, 0.3048, 0.8177], ["O", 0.0119, 0.5181, 0.6324], ["O", 0.9358, 0.7285, 0.9136]]}, "definitions": "The barrier for holes is the channel's valence edge less the insulator's, and that for electrons is the insulator's conduction edge less the channel's. By our own rule, the glass's valence edge passes over one filled level for every 20 anions, which in oxides usually puts it 0.2 to 0.7 eV under the highest, and with nitrogen can put it further. Its conduction edge passes over up to as many empty levels that are spread over fewer than ten atoms.", "run_times": ["r²SCAN and HSE06 on the channel's crystal (4 atoms): 11 s on 16 vCPUs (Intel Xeon).", "melt, quench and vibrations of the glass with PET-MAD, 6 runs (95 atoms): 831 to 1,087 s each on 4 vCPUs (Intel Xeon).", "r²SCAN relaxation of the glass in the DFT code, 6 runs (95 atoms): 222 to 723 s each on 16 vCPUs (AMD EPYC, Intel Xeon).", "levels of the glass in the DFT code, once with HSE06 and twice with dielectric-dependent PBE0, 6 runs (95 atoms): 248 to 465 s each on 16 vCPUs (AMD EPYC, Intel Xeon).", "melt and quench of the insulator on the channel with PET-MAD, 10 runs (277 atoms): 621 to 2,368 s each on 16 vCPUs (AMD EPYC, Intel Xeon).", "r²SCAN relaxation of the stack in the DFT code, 10 runs (367 atoms): 546 to 1,194 s each on 16 vCPUs (AMD EPYC, Intel Xeon)."]}